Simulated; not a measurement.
{"formula": "Ba3Pt2", "space_group": "R-3c", "property": "Bader charges", "method": {"name": "r²SCAN, with Bader's analysis of the density", "program": "our DFT code", "known_error": "In our tests on over 100 crystals, our DFT code's and VASP's mean charges of an element differed by 0.01 e in the median, and by about 0.3 e at most, in perchlorates, where our DFT code's match a calculation with all the electrons."}, "notes": ["A Bader charge is not an oxidation state: in a salt it's usually smaller, and in an alloy it also counts how the atoms share the space.", "Our own script averages the atoms' charges, and gives any maximum of the density on a bond between two like atoms of a non-metal or metalloid to those atoms.", "Electrons between the atoms, as in an electride, count as an atom's unless the density has a maximum there.", "The values leave out spin–orbit coupling."], "caution": "The crystal's structure or ground state is in some doubt; see the notes after the results.", "structure": {"cell": {"a": 7.798, "c": 22.181}, "sites": [["Ba", "18e", 0.3163, 0, 0.25], ["Pt", "12c", 0, 0, 0.1597]], "relaxed_in": "r²SCAN", "starting_structure": "a calculated one from the Alexandria database"}, "values": {"mean_charges_e": {"Ba": 1.11, "Pt": -1.67}, "mean_basin_volumes_Å3": {"Ba": 35.0, "Pt": 44.9}}, "ground_state": {"method": "r²SCAN", "program": "our DFT code", "energy_above_hull_meV_per_atom": 42, "magnetic_order": "ferromagnetic", "kind_of_order_is_decided_in_this_method": false}, "notes_on_the_results": {"notes": ["The remaining notes are on the crystal's structure and ground state.", "Another structure of this formula, one built by analogy with a form of Sr₃Pt₂, in space group R-3, lies 22 meV per atom below the crystal.", "The magnetic order is undecided, since no order with opposed spins was tried. DFT often gives a metal weak moments that the real one lacks, so this one's may not be real."]}, "run_times": {"this_property": ["Our DFT code, r²SCAN single point with Bader charges (10 atoms, 245 k-points, spin-polarised): 17 s on 16 vCPUs (AMD EPYC)."]}}